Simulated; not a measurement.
{"formula": "CdSb", "space_group": "Pbca", "property": "an insulator's quasiparticle gap, as photoemission measures it", "method": {"name": "G₀W₀, starting from the crystal as relaxed in r²SCAN+rVV10", "program": "dft", "settings": {"start": "r²SCAN"}, "as_run": ["G₀W₀ from r²SCAN, by the DFT code, on the structure that r²SCAN+rVV10 relaxed in the DFT code, with the screening's full dependence on frequency and without spin–orbit coupling or phonons."], "by_quantity": ["band gap, least direct gap: G₀W₀ from r²SCAN"], "in_general": "One step of many-body perturbation theory corrects a starting functional's band edges for screened exchange and correlation. Excitons, phonons and spin–orbit coupling, which usually lower absorption edges, are left out. Started from r²SCAN it averaged 0.1 eV above 24 simple solids' measured gaps, and started from HSE06 0.3, scattering by 0.2. From r²SCAN, shallow filled d levels left gaps too narrow, by 1.4 eV in CuCl and 0.5 in ZnO, probably partly because our basis is incomplete. The DFT code calculates the quasiparticle levels. Our own scripts extrapolate them in plane waves and k-points, interpolate the corrections onto the crystal's denser bands, and for heavy atoms may estimate spin–orbit coupling from its effect in r²SCAN."}, "notes": ["G₀W₀ from r²SCAN, by the DFT code, on the structure that r²SCAN+rVV10 relaxed in the DFT code, with the screening's full dependence on frequency and without spin–orbit coupling or phonons."], "caution": "Some of these results are doubtful; see the notes after them.", "values": {"band_gap_by_G₀W₀_from_r²SCAN_in_eV": 0.48, "least_direct_gap_by_G₀W₀_from_r²SCAN_in_eV": 0.73, "excess_of_the_least_direct_gap_over_the_band_gap_by_G₀W₀_from_r²SCAN_in_eV": 0.25}, "structure": {"cell": {"a": 6.495, "b": 8.283, "c": 8.573}, "sites": [["Cd", "8c", 0.0457, 0.1207, 0.1334], ["Sb", "8c", 0.1398, 0.574, 0.8966]], "relaxed_in": "r²SCAN+rVV10", "starting_structure": "a measured one from the Crystallography Open Database"}, "notes_on_the_results": {"notes": ["Band gap by G₀W₀: 0.48 eV, indirect, from a point near k = (0.43, 0, 0) to a point near k = (0.28, 0.23, 0.13). At their nearest, the two edges' k-points lie 0.25 Å⁻¹ apart. The least direct gap is 0.73 eV, at a point near k = (0.47, 0, 0). Here k is in the reciprocal axes of the conventional cell.", "In r²SCAN without rVV10, G₀W₀'s two edge states lie 0.35 eV apart. With bare exact exchange in place of r²SCAN's exchange and correlation they would lie 4.4 eV apart, so screening takes back 3.9 eV. The quasiparticles' weights Z are 0.76 at the top and 0.77 at the bottom.", "Convergence: 16 k-points, with the screening and the empty bands cut off at 100 eV, give an unconverged 0.44 eV. Extrapolating the mesh, from 8 and 16 points, changes that by +0.02 eV. Extrapolating the basis, by runs with harder PAW files and cutoffs of up to 260 eV on a coarser mesh, and by a remainder that is fitted to higher cutoffs in small cells, changes it by +0.02 eV. An edge lies between the mesh's points, where the correction is interpolated. The numerical error is about ±0.06 eV, mostly from the basis.", "Spin–orbit coupling narrows r²SCAN's gap by 0.02 eV, and with its effect on each edge G₀W₀ would give about 0.46 eV."], "on_the_method": {"caveats": ["An edge lies between the mesh's points, where the correction is interpolated. The numerical error is about ±0.06 eV, mostly from the basis."], "uncertainty_of_the_calculation": {"band gap": "0.06 eV"}}}, "run_times": {"this_calculation": ["G₀W₀@r²SCAN quasiparticle energies with their ground state, 3 runs (16 atoms): from 3.9 min (8 k-points, 1,187 bands, 100 eV screening cutoff) to 27 min (16 k-points, 1,187 bands, 100 eV screening cutoff) on 16 vCPUs, summing to 46 min.", "G₀W₀@r²SCAN quasiparticle energies with their ground state, 2 runs (16 atoms, 2 k-points): 2.2 min (1,187 bands, 100 eV screening cutoff) and 4.7 min (1,291 bands, 105 eV screening cutoff) on 4 vCPUs (Intel Xeon).", "G₀W₀@r²SCAN quasiparticle energies with their ground state (16 atoms, 2 k-points, 4,555 bands, 260 eV screening cutoff): 15 min on 60 vCPUs (Intel Xeon).", "r²SCAN+rVV10 single point with band energies, 2 runs (16 atoms, 54 k-points): 22 s (bands at 4 k-points) and 39 s (bands at 2 k-points) on 4 vCPUs (AMD EPYC).", "r²SCAN single point, 2 runs (16 atoms): 10 s (24 k-points) and 25 s (96 k-points) on 4 vCPUs (Intel Xeon).", "r²SCAN single point with band energies, 3 runs (16 atoms, 54 k-points): from 13 s (bands at 29 k-points) to 23 s (bands at 85 k-points) on 16 vCPUs (Intel Xeon), summing to 51 s.", "r²SCAN single point with band energies, 2 runs (16 atoms, 54 k-points): 17 s (bands at 3 k-points) and 22 s (bands at 7 k-points) on 4 vCPUs.", "r²SCAN+SOC single point with band energies (16 atoms, 54 k-points, with a search for the band edges over many further k-points): 53 min on 16 vCPUs (AMD EPYC).", "Together these used 42 vCPU-hours."]}}